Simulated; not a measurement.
{"formula": "Ba7Mn(BO3)6", "space_group": "R-3", "property": "band gap and magnetic moments under pressure", "method": {"name": "r²SCAN+U (U = 1.7 eV on Mn), from cells of slightly less and more volume with the shape and atoms relaxed, at 0 K", "program": "dft", "known_error": "In our tests of r²SCAN on nine mostly stiff crystals without moments, the gap's dE/d ln V was on average 1.0 eV from the measured one and its dE/dP 7 meV per GPa, though a soft crystal's error per GPa can be many times that, and those tests say nothing of a magnet's slopes."}, "notes": ["The remaining notes are on the crystal's structure and ground state.", "In our tests on oxides, the gap in r²SCAN with a U missed measured ones by 0.5 eV on average, and was about as often too wide as too narrow.", "r²SCAN+U can choose the wrong magnetic order, or give one to a crystal that really has none."], "caution": "The crystal's structure or ground state is in some doubt; see the notes after the results.", "values": {"gap_slope_with_pressure_meV_per_GPa": 52.7, "gap_slope_with_log_volume_eV": -3.67, "least_direct_gap_slope_with_log_volume_eV": -3.7, "log_moment_slope_with_log_volume": 0.56, "hydrostatic_bulk_modulus_GPa": 69.6}, "structure": {"cell": {"a": 13.011, "c": 9.526}, "sites": [["Ba", "3a", 0, 0, 0], ["Ba", "18f", 0.0382, 0.4705, 0.2987], ["Mn", "3b", 0, 0, 0.5], ["B", "18f", 0.0584, 0.1866, 0.2556], ["O", "18f", 0.0106, 0.254, 0.2118], ["O", "18f", 0.0303, 0.1395, 0.3934], ["O", "18f", 0.034, 0.8637, 0.1759]], "relaxed_in": "r²SCAN+U (U = 1.7 eV on Mn)", "starting_structure": "a guess, made by putting other elements into another crystal's structure, and relaxing or resizing it with learned potentials"}, "ground_state": {"method": "r²SCAN+U", "program": "dft", "energy_above_hull_meV_per_atom": 3, "band_gap_eV": 1.9, "magnetic_order": "ferromagnetic", "kind_of_order_is_decided_in_this_method": false}, "notes_on_the_results": {"notes": ["With 2% less and more volume (steps of 0.02 in ln V), and the shape and atoms relaxed, in the same magnetic order, the pressure changes by +1.47 and −1.32 GPa, which is a bulk modulus of 69.6 GPa. Each 1% of volume changes a by 0.43% and c by 0.13%.", "The r²SCAN+U gap changes by +73 meV when squeezed and by −74 meV when stretched, so dE/d ln V is −3.67 eV and dE/dP is 52.7 meV per GPa.", "The least direct gap changes by +74 meV when squeezed and by −74 meV when stretched, so its dE/d ln V is −3.70 eV and its dE/dP is 53.1 meV per GPa.", "The integral of the spin density's size, which is 0.12 μB per atom, changes by −1.08% when squeezed and by +1.17% when stretched, so d ln m/d ln V is 0.56. The net moment doesn't change.", "The remaining notes are on the crystal's structure and ground state.", "The magnetic order is undecided, since the lowest states are too close to rank with confidence. The spins lie 8.2 Å or more apart and hardly couple, so they would be paramagnetic at all but the lowest temperatures."]}, "run_times": {"this_property": ["r²SCAN+U relaxation in a fixed cell, 5 runs (32 atoms, 100 k-points, spin-polarised): from 29 s (2 steps) to 88 s (6 steps) on 16 vCPUs (AMD EPYC), summing to 4.2 min.", "r²SCAN+U single point with band energies, 3 runs (32 atoms, 100 k-points, spin-polarised): from 27 s (bands at 32 k-points) to 37 s (bands at 33 k-points) on 16 vCPUs (AMD EPYC), summing to 93 s.", "Together these used 93 vCPU-minutes."]}}